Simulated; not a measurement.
{"formula": "Bi3CoO7", "space_group": "Ama2", "property": "orbital make-up of the electronic states", "method": {"name": "r²SCAN+U (U = 2.3 eV on Co), with Löwdin's projections of the states", "program": "our DFT code", "known_error": "In our tests on eleven compounds of Cr to Ni, VASP's U, which acts on other orbitals than our DFT code's, gave the d states 1 to 9 points more of the valence edge, in one made the lowest empty state another band's, and moved the d states' centre up by up to 0.4 eV and the anion's p down by up to 0.6 in the five where those were compared, while another choice of orbitals often changes a share by 10 to 60% of itself."}, "notes": ["Our DFT code projects the states on free atoms' orbitals, made orthogonal by Löwdin's method, and our own script averages over energy, so counts and shares are approximate.", "A shell's centre is the mean energy of the middle 80% of its filled states, over all its element's atoms, and its marks are the means around their 10% and 90% points. Its count includes its share of the bonds, so a formally empty shell has one too.", "What a shell has below the lowest energy that is counted, as in the 2s bands of N, O and F, is left out, so its count can be short.", "Energies are from the valence-band top, and states are counted down to −12 eV, or −17 for Bi 6s. A shell may have gaps between its marks, so its centre is a mean and needn't be a level. Weight in a distant band can pull a mark far out, and the centre too.", "The U lowers the filled states of the shell that it acts on and raises the empty ones, so these figures depend on its size.", "The shares of the highest filled and the lowest empty state are means over any states that are degenerate with them. Those within 0.3 eV can differ, since a flatter band nearby can outweigh that state.", "The rest of the states lies in shells that aren't named, such as most elements' outer s, or in no orbital, as between the atoms. Most metals' empty p shells aren't projected on, so their neighbours' counts and shares take in part of that weight.", "These states are calculated without spin–orbit coupling, which would split Bi 6p.", "The remaining notes are on the crystal's structure and ground state.", "In a compound of low-spin Fe, Co or Ni without moments, the gap in r²SCAN+U can be too wide as well as too narrow."], "caution": "The crystal's structure or ground state is in some doubt; see the notes after the results.", "values": {"filled_shells": {"Bi 6s": {"electrons_per_atom": 1.6, "centre_eV": -8.84, "lower_mark_eV": -10.7, "upper_mark_eV": -1.2}, "Bi 6p": {"electrons_per_atom": 1.2, "centre_eV": -4.53, "lower_mark_eV": -6.0, "upper_mark_eV": -1.8}, "Co 3d": {"electrons_per_atom": 7.1, "centre_eV": -2.54, "lower_mark_eV": -4.8, "upper_mark_eV": -0.9}, "O 2p": {"electrons_per_atom": 5.0, "centre_eV": -3.26, "lower_mark_eV": -6.3, "upper_mark_eV": -1.1}}, "shares_within_0.3_eV_of_the_valence_band_top_percent": {"O 2p": 64, "Co 3d": 16, "Bi 6s": 14, "Bi 6p": 4, "the rest": 2}, "shares_within_0.3_eV_of_the_conduction_band_bottom_percent": {"O 2p": 54, "Bi 6s": 24, "Co 3d": 13, "Bi 6p": 4, "the rest": 5}, "shares_of_the_highest_filled_state_percent": {"O 2p": 63, "Co 3d": 18, "Bi 6s": 14, "Bi 6p": 3, "the rest": 2}, "shares_of_the_lowest_empty_state_percent": {"O 2p": 51, "Bi 6s": 23, "Co 3d": 15, "Bi 6p": 5, "the rest": 7}}, "structure": {"cell": {"a": 7.413, "b": 10.132, "c": 7.723}, "sites": [["Bi", "4a", 0, 0, 0], ["Bi", "4b", 0.25, 0.2004, 0.3363], ["Bi", "4b", 0.25, 0.2466, 0.7947], ["Co", "4a", 0, 0, 0.5805], ["O", "4b", 0.25, 0.067, 0.5838], ["O", "4b", 0.25, 0.1338, 0.0168], ["O", "4b", 0.25, 0.3429, 0.555], ["O", "8c", 0.028, 0.3734, 0.2616], ["O", "8c", 0.0433, 0.3724, 0.8919]], "relaxed_in": "r²SCAN+U (U = 2.3 eV on Co)", "starting_structure": "a calculated one from the Alexandria database"}, "ground_state": {"method": "r²SCAN+U", "program": "our DFT code", "energy_above_hull_meV_per_atom": 86, "magnetic_order": "none"}, "notes_on_the_results": {"notes": ["The remaining notes are on the crystal's structure and ground state.", "The crystal's relaxation moved far from the starting structure.", "The crystal's relaxation began in space group C222_1 with 22 atoms in the primitive cell, and didn't keep that symmetry."]}, "run_times": {"this_property": ["Our DFT code, r²SCAN+U single point with density of states (22 atoms, 100 k-points, 648-point k-mesh for the density of states): 2.8 min on 16 vCPUs (AMD EPYC)."]}}